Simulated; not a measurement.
{"property": "formation energy of a vacancy, by several methods", "host": "CsBr", "host_structure": "CsCl-type", "defect": "neutral vacancy of Br", "charge": 0, "unpaired_electrons": 1, "definition": "The energy to take one atom of Br out of the crystal and into half a free Br₂ molecule, which each method calculates in a box of 11 Å at Γ, with no empirical correction. The vacancy was relaxed from one slightly shaken start, and no other form or spin was sought. The neutral state needn't be the stable one.", "in_every_method": "The structures are r²SCAN's, in fixed supercells on the host's r²SCAN lattice, and the other methods' values are at those. A method shares the doubts of those that it builds on. There is no zero-point, thermal or spin–orbit term, and the two functionals have no added dispersion term. The number of unpaired electrons is held.", "check_against_measurements": "The measured energies are few and unsure, and were converted to these references. Those of O vacancies are in MgO, SrO, BaO, Cu₂O and ThO₂, where ThO₂'s is of an ionised vacancy, and the methods agree far better with each other than with MgO's, BaO's and ThO₂'s. Those of F centres are in CsCl, CsBr and CsI.", "methods": [{"method": "r²SCAN", "program": "dft", "how": "Plane-wave PAW DFT at 520 eV, in 250 sites. The structures were relaxed with Γ alone, and the value is from single points with one mean-value k-point.", "known_error": "It missed 5 measured O vacancies by 0.98 eV on average (at worst 1.89 too low), and 3 F centres by 0.27.", "formation_energy_eV": 4.55}, {"method": "HSE06", "program": "dft", "how": "r²SCAN's value, plus the change from r²SCAN to HSE06 in self-consistent single points, in 54 sites at 520 eV with one mean-value k-point.", "known_error": "It missed 5 measured O vacancies by 1.25 eV on average (at worst 2.31 too low), and 3 F centres by 0.53.", "formation_energy_eV": 4.28}, {"method": "RPA+ on r²SCAN's orbitals", "program": "dft", "how": "r²SCAN's value, plus the change from r²SCAN to exact exchange with random-phase correlation and a local short-range correction, evaluated once on r²SCAN's orbitals. That is for the whole cell of 54 sites at 500 eV, without the cores' correlation, at the one k-point (½, ½, 0).", "known_error": "It missed 5 measured O vacancies by 0.90 eV on average (at worst 1.82 too low), and 3 F centres by 0.13.", "formation_energy_eV": 4.68, "each_run_with_its_scf": ["34.7 minutes on 32 vCPUs, with 16 GiB", "47.4 minutes on 32 vCPUs, with 20 GiB", "0.3 minutes on 32 vCPUs, with 3 GiB"]}, {"method": "RPA+ on HSE06's orbitals", "program": "dft", "how": "HSE06's value, plus the change from HSE06 to exact exchange with random-phase correlation and a local short-range correction, evaluated once on HSE06's orbitals. That is for the whole cell of 54 sites at 500 eV, without the cores' correlation, at the one k-point (½, ½, 0).", "known_error": "It missed 5 measured O vacancies by 0.86 eV on average (at worst 1.76 too low), and 3 F centres by 0.12.", "formation_energy_eV": 4.69, "each_run_with_its_scf": ["37.2 minutes on 32 vCPUs, with 24 GiB", "82.0 minutes on 32 vCPUs, with 34 GiB", "0.5 minutes on 32 vCPUs, with 3 GiB"]}, {"method": "CCSD(T) embedded in RPA+", "program": "dft", "how": "The value in RPA+ on HSE06's orbitals, plus the change when coupled cluster with singles, doubles and perturbative triples replaces it for 72 electrons on and around 1 Br and 8 Cs in the perfect crystal, and for the same region with its defect, in the same cell and at the same k-point. It keeps about 8 to 11 virtual natural orbitals for each occupied one, with an MP2 correction for more. The rest of the crystal stays in RPA+. The molecule is wholly in CCSD(T).", "known_error": "It missed 5 measured O vacancies by 0.84 eV on average (at worst 1.71 too low), and 3 F centres by 0.05. More virtual orbitals raised MgO's by 0.03 eV, but a Schottky pair's in NaCl by 0.27. No larger region was tried, and it could move a value by tenths of an eV.", "formation_energy_eV": 4.77, "each_run_with_its_scf_and_rpa": ["31.8 minutes on 60 vCPUs, with 82 GiB", "195.4 minutes on 60 vCPUs, with 80 GiB", "0.5 minutes on 32 vCPUs, with 3 GiB", "1.2 minutes on 32 vCPUs, with 6 GiB"]}], "warnings_in_those_runs": {"correlation_precision": "With these settings, the correlated method runs partly below double precision."}, "structures": {"about": "r²SCAN's places in the smaller cell, in Å, of the atoms near the change, in the perfect crystal and then with each defect. A star marks CCSD(T)'s region.", "unit_cell_ang": [[4.328, 0.0, 0.0], [0.0, 4.328, 0.0], [0.0, 0.0, 4.328]], "supercell_ang": [[12.984, 0.0, 0.0], [0.0, 12.984, 0.0], [0.0, 0.0, 12.984]], "atoms": ["Br* 0.00 0.00 0.00 → absent", "Cs* -2.16 -2.16 -2.16 → -2.17 -2.17 -2.17", "Cs* -2.16 -2.16 2.16 → -2.17 -2.17 2.17", "Cs* -2.16 2.16 -2.16 → -2.17 2.17 -2.17", "Cs* -2.16 2.16 2.16 → -2.17 2.17 2.17", "Cs* 2.16 -2.16 -2.16 → 2.17 -2.17 -2.17", "Cs* 2.16 -2.16 2.16 → 2.17 -2.17 2.17", "Cs* 2.16 2.16 -2.16 → 2.17 2.18 -2.17", "Cs* 2.16 2.16 2.16 → 2.17 2.17 2.17"]}, "run_times": ["r²SCAN relaxation of the crystal, in the DFT code (2 atoms): 10 s on 16 vCPUs (AMD EPYC).", "r²SCAN relaxation, in the DFT code, 3 runs (2 to 249 atoms): 6 to 160 s each on 16 vCPUs (AMD EPYC).", "r²SCAN single point, in the DFT code, 5 runs (2 to 250 atoms): 5 to 285 s each on 16 vCPUs (AMD EPYC).", "r²SCAN single point, in the DFT code (249 atoms): 189 s on 60 vCPUs (AMD EPYC).", "HSE06 single point, in the DFT code, 3 runs (2 to 54 atoms): 7 to 156 s each on 16 vCPUs (AMD EPYC).", "RPA+ single point, in the DFT code, 6 runs (2 to 54 atoms): 21 to 4,919 s each on 32 vCPUs (Intel Xeon).", "CCSD(T) within RPA+ single point on HSE06's orbitals, in the DFT code (54 atoms): 1,910 s on 60 vCPUs (AMD EPYC).", "CCSD(T) within RPA+ single point, in the DFT code (53 atoms): 11,729 s on 60 vCPUs (Intel Xeon).", "CCSD(T) within RPA+ single point, in the DFT code (2 atoms): 72 s on 32 vCPUs (Intel Xeon)."]}